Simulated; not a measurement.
{"molecule": "GeHBr3", "what": "The cross section and rate for the ionisation of tribromogermane by electrons, with its polarisability, in the gas", "formula": "HBr3Ge", "about": "Each species is calculated as one molecule in vacuum, in its lowest form found. Molecules are chosen to fill series, and some have never been made.", "series": ["The ions of MHBr3, in the gas", "The ions of GeBr3X, in the gas", "The ions of GeHX3, in the gas", "The ions of GeH₄₋ₙBrₙ, in the gas", "The ions of GeHBrₙ, in the gas"], "method": {"structure": "The lowest form found of the neutral, a singlet, from starts that the learned potential OrbMol-v2 proposed. It was relaxed in ωB97X-D3(BJ), in PySCF.", "cross_section": "The binary-encounter-Bethe (BEB) model of Kim and Rudd (Phys. Rev. A 50, 3954), a formula with no fitted constant, on the binding and kinetic energies of Hartree–Fock orbitals from PySCF 2.15.1. Those are in def2-TZVP. The level with the largest share (94%) of the orbital that ωB97X-D3(BJ)'s ion lacks is moved to ωB97M-V's vertical ionisation energy, as is any that lies above that, and the others keep Hartree–Fock's energies, which are often too deep. The rates depend strongly on those levels, so they're rougher than the peak. It's the total over all the ions that a collision gives, but leaves out excitation followed by autoionisation. Orbitals of like energies are listed together. Atoms beyond Ne have that basis uncontracted, and SBKJC core potentials, after Huo and Kim (Chem. Phys. Lett. 319, 576). Ionisation from those cores is left out.", "on_G₀W₀'s_levels": "The same sum, on ωB97X-D3(BJ)'s orbitals in that basis, with their binding energies from PySCF's G₀W₀ (density-fitted, by analytic continuation), and with no level moved. Each estimates a band of the photoelectron spectrum, without spin–orbit coupling, though beyond about 20 eV a real band often breaks up into satellites. Levels that DFT puts deeper than 40 eV only keep DFT's energies, and are marked so. A level's make-up is Löwdin's, in the free atoms' orbitals.", "dipole_and_polarisability": "ωB97M-V without its VV10 term, in PySCF, with all electrons in x2c-TZVPPall and diffuse functions. The polarisability is the electronic part alone, from the dipole in small static fields."}, "checks_against_measurements": ["On 13 measured peak cross sections of main-group molecules (etchants, CO2 and halides of Si, Ga, Ge and Sn), BEB on Hartree–Fock's levels is off by a mean of 1.54 Å² (20.6%), and it misses the limits that were set beforehand (20% in values, 50% in their differences, and 85% of those with the right sign). Its mean signed error is -9.8%, and its largest is 3.71 Å². Its differences between related molecules are 38% off, and 10 of the 11 that are clearly not zero have the right sign. On those 13, BEB on G₀W₀'s levels is off by 22.7%, and misses the limits too. On 7 more (alcohols, oxides of nitrogen and C2H2), which are too few to judge, the two are off by 12.5% and 20.6%, or 16.1% and 19.5% with a rough value for SiMe4.", "The rates, and the cross sections away from the peak, aren't checked.", "On 240 measured photoelectron bands up to 20 eV, of 50 small closed-shell molecules with no metal (matched in order), G₀W₀ is off by a mean of 0.24 eV (1.6%) and at most 1.0 eV, which passes the limit of 3% that was set beforehand. On 58 measured first bands of closed shells, many with heavy atoms, G₀W₀ is off by a mean of 0.15 eV (1.3%) and at most 0.5 eV, which passes the limit of 3% that was set beforehand. Radicals' aren't checked.", "On 16 measured polarisabilities (of hydrides, halides, three metallocenes and OsO4), ωB97M-V is off by a mean of 0.31 Å³ (3.6%), which passes the limit of 6% that was set beforehand, as do its trends. It had no case like this one, so this counts as unchecked."], "vertical_ionisation_energy_eV": {"ωB97M-V": 10.81, "PBE0-D3(BJ)": 10.35, "r²SCAN-D4": 10.13, "B2GP-PLYP-D3(BJ)": 10.58, "CCSD(T)": 10.79}, "Hartree–Fock_orbitals_[binding_eV,kinetic_eV,electrons]": [[11.4, 19.2, 2, "moved to the ionisation energy"], [11.7, 18.6, 6], [12.2, 17.5, 4], [14.1, 16.5, 4], [14.8, 14.4, 2], [19.9, 12.5, 2], [28.4, 13.4, 4], [29.4, 11.2, 2]], "BEB_cross_section_Å²": {"12 eV": 0.27, "15 eV": 2.52, "20 eV": 6.48, "30 eV": 11.2, "50 eV": 14.4, "70 eV": 14.7, "100 eV": 13.7, "200 eV": 10.2, "500 eV": 5.7, "1000 eV": 3.38}, "its_peak": {"eV": 62, "Å²": 14.7}, "BEB_rate_coefficient_for_Maxwellian_electrons_m³_per_s": {"kT = 2 eV": {"value": 3.3e-16, "with_the_methods'_highest_and_lowest_ionisation_energies": [3.3e-16, 3.8e-16]}, "kT = 3 eV": {"value": 3.2e-15, "with_the_methods'_highest_and_lowest_ionisation_energies": [3.2e-15, 3.4e-15]}, "kT = 5 eV": {"value": 2.2e-14, "with_the_methods'_highest_and_lowest_ionisation_energies": [2.2e-14, 2.3e-14]}, "kT = 10 eV": {"value": 1.1e-13, "with_the_methods'_highest_and_lowest_ionisation_energies": [1.1e-13, 1.2e-13]}}, "on_G₀W₀'s_levels": {"G₀W₀_levels_[binding_eV,kinetic_eV,electrons,make-up]": [[10.9, 19.4, 2, "100% Br 4p"], [11.1, 18.8, 6, "94% Br 4p"], [11.6, 17.6, 4, "99% Br 4p"], [13.4, 16.6, 4, "74% Br 4p, 20% Ge 4p"], [14.0, 14.4, 2, "38% Br 4p, 34% Ge 4p"], [18.4, 12.8, 2, "38% Ge 4s, 26% Br 4p"], [24.5, 13.6, 4, "88% Br 4s"], [25.3, 11.2, 2, "76% Br 4s"]], "BEB_cross_section_Å²": {"12 eV": 0.599, "15 eV": 3.32, "20 eV": 7.6, "30 eV": 12.7, "50 eV": 16.0, "70 eV": 16.1, "100 eV": 15.0, "200 eV": 11.1, "500 eV": 6.13, "1000 eV": 3.62}, "its_peak": {"eV": 60, "Å²": 16.2}, "BEB_rate_coefficient_for_Maxwellian_electrons_m³_per_s": {"kT = 2 eV": 4.5e-16, "kT = 3 eV": 4e-15, "kT = 5 eV": 2.6e-14, "kT = 10 eV": 1.3e-13}, "agreement": "Its first level, at 10.86 eV, is within 1% of ωB97M-V's vertical ionisation energy without its spin–orbit shift. Its peak is 10% above that on Hartree–Fock's levels, and its rate at kT = 3 eV is 26% above theirs."}, "in_ωB97M-V": {"dipole_moment_D": 1.17, "mean_polarisability_Å³": 14.2}, "atoms_in_ωB97X-D3(BJ)_Å": "Ge 0.000 0.000 0.000; H 1.108 -0.837 -0.622; Br 0.664 2.162 0.207; Br -0.526 -0.797 2.061; Br -1.860 -0.066 -1.301", "run_times": ["ωB97X-D3(BJ) relaxations of a neutral species, with its vibrations, and its single points in four functionals and with spin–orbit coupling, and its ions at that structure, its Hartree–Fock orbitals and its dipole in small fields, in PySCF (5 atoms): 754 s on 4 vCPUs (AMD EPYC).", "ωB97X-D3(BJ) single points of a neutral and its cation, with the neutral's Hartree–Fock orbitals and G0W0 levels, in PySCF (5 atoms): 105 s on 4 vCPUs (Intel Xeon)."]}